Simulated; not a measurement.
{"formula": "LaCuSe2", "space_group": "P2_1/c", "property": "point defect", "of": {"defect": "N on Se's site", "site": ["Se", "4e", 0.0901, 0.7249, 0.4985]}, "method": {"name": "HSE06 supercell at one k-point, with the atoms held where r²SCAN left them after a search in PBEsol, and corrected for its size", "program": "VASP 6.6.1, with our DFT code for the band gap and the permittivities, and pydefect 0.10.1 for the correction"}, "notes": ["Charges from +1 to −1 were calculated, in a supercell of 48 atoms whose images lie 10.2 Å apart. There, at one mean-value k-point, away from Γ, VASP relaxed eleven defect structures with PBEsol, and then, with r²SCAN, the best at each charge that the defect held. A relaxation stops, often at its first step in the second functional, once it is predicted to gain under 4 meV more in the first or 8 meV in the second, and that gain is counted. One that runs out of steps may have up to 50 meV left. The size correction (after Kumagai and Oba) uses a static permittivity of 17 to 21 by axis. Of two sites it is on the one that is lowest at a charge of −1, by 0.41 eV in PBEsol. Its other charges were started only there, and on another site its levels may differ.", "Only the nearest neighbours are listed, so longer bonds may be left out.", "A shallow level's depth isn't the hybrid's own, since the model takes its mass and permittivity from the study in r²SCAN.", "The remaining notes are on the crystal's structure and ground state.", "r²SCAN puts Cu's and Ag's filled d levels too high, so such a compound's gap is typically 0.6 to 1.1 eV too narrow, and can close."], "caution": "Some of these results are doubtful; see the notes after them.", "values": {"host_band_gap_eV": 1.72, "stable_charges": [0, -1], "transition_levels": [{"charges": "0/-1", "above_valence_band_eV": 0.02, "below_conduction_band_eV": 1.71, "kind": "shallow acceptor"}]}, "structure": {"cell": {"a": 6.853, "b": 7.596, "c": 7.24, "beta": 97.26}, "sites": [["La", "4e", 0.191, 0.0503, 0.2999], ["Cu", "4e", 0.4314, 0.6571, 0.452], ["Se", "4e", 0.0901, 0.7249, 0.4985], ["Se", "4e", 0.4088, 0.1144, 0.7229]], "relaxed_in": "r²SCAN", "starting_structure": "a measured one from the Crystallography Open Database"}, "ground_state": {"method": "r²SCAN", "program": "our DFT code", "energy_above_hull_meV_per_atom": 0, "magnetic_order": "none"}, "notes_on_the_results": {"notes": ["VASP then ran HSE06 on two of the defect's structures and on the perfect cell, with the atoms held. Those are the states that were stable in r²SCAN or might become so, and the hybrid hasn't tested any other charge. The valence-band top is the perfect cell's highest level, moved by r²SCAN's step from its k-point to the true top, and the gap of 1.7 eV is HSE06's by our DFT code.", "As the Fermi level rises through the gap, the defect's charge goes from 0 to −1. (0/−1) is shallow: no deeper state of its hole was found, and a hydrogen-like model with a calculated band mass of 0.43 free-electron masses binds it by roughly 0.016 eV. No positive state was found to be stable in the gap.", "Counting from the valence-band top, the study from r²SCAN's energies, in the same gap, has (0/−1) shallow, about 0.016 eV from the valence-band top by a hydrogen-like model.", "At a charge of −1, it has 1 Cu at 1.96 Å and 3 La at 2.37 to 2.48 Å, where Se had 1 Cu at 2.46 Å and 4 La at 2.98 to 3.08 Å (of which 1 La is now 3.52 Å away), and lies 0.4 Å off the site, and one Cu atom has moved 1.0 Å towards the defect's site.", "In HSE06 some of the charge is in a band at a charge of 0, so that state is left out.", "Much of the conduction-band bottom lies on La, whose 4f levels r²SCAN misplaces, so the defect's levels are less sure than usual.", "These further numbers aren't settled. A state at a charge of 0 isn't counted, since some of the charge is in a band. If it is counted, then by HSE06's own states, at 0 and −1, (0/−1) lies 0.07 eV inside the valence band. The energy of so spread a hole depends on the cell. At its one k-point, the perfect crystal's highest filled level lies 0.27 eV below the valence-band top, and the hole gains up to 0.12 eV by exchange with itself."], "on_the_method": {"known_error": "Only two deep acceptors' levels were checked, which were 0.06 and 0.13 eV deeper than measured."}}, "run_times": {"this_property": ["Our DFT code, r²SCAN single point (16 atoms, 36 k-points): 19 s on 4 vCPUs (AMD EPYC).", "Our DFT code, HSE06 single point with band energies (16 atoms, 40 k-points, bands at 1 k-point): 4.7 min on 16 vCPUs (AMD EPYC).", "Our DFT code, r²SCAN single point with band energies (16 atoms, 60 k-points, bands at 4 k-points): 26 s on 4 vCPUs (AMD EPYC).", "Our DFT code, r²SCAN DFPT Γ-point phonons, permittivity and Born charges with their ground state (16 atoms, 60 k-points, further k-points of its own for the field's response): 4.2 min on 16 vCPUs (AMD EPYC).", "pydefect, finite-size charge corrections, 12 runs: 2 to 3 s each on 4 vCPUs, summing to 25 s.", "Its runs, timed or not, include those on the perfect crystal, and the semilocal search for the defect's structures."]}}